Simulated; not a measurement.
{"formula": "Ba2Y(CO3)2F3", "space_group": "Pbcn", "property": "large polarons", "method": {"name": "r²SCAN, by Fröhlich's model and Feynman's solution of it, from the band masses, the Born charges and the vibrations at Γ", "program": "dft", "known_error": "In our tests on six simple semiconductors and halides, the electrons' coupling lay within 20% of the value that follows from measurements in five (listed by Devreese, arXiv:cond-mat/0004497) and was half of it in CuCl (whose measured phonon we took from memory), and holes, edges of d or f bands and compounds of Pb, Bi or Po weren't tested."}, "notes": ["Masses are in electron masses, at the polar phonons' energy from each band edge, and α is the Fröhlich coupling. The model leaves out short-range forces, which can trap a carrier whatever its α.", "Here k is in the reciprocal vectors of the cell that is given.", "The remaining notes are on the crystal's structure and ground state.", "The gap in r²SCAN is typically 20 to 30% too narrow, by our tests."], "structure": {"cell": {"a": 9.467, "b": 6.96, "c": 11.805}, "sites": [["Ba", "8d", 0.1203, 0.2382, 0.0711], ["Y", "4c", 0, 0.7726, 0.25], ["C", "8d", 0.1943, 0.4795, 0.3204], ["O", "8d", 0.0894, 0.4797, 0.8862], ["O", "8d", 0.1876, 0.4562, 0.7176], ["O", "8d", 0.202, 0.1197, 0.8552], ["F", "4c", 0, 0.1003, 0.25], ["F", "8d", 0.0941, 0.1504, 0.578]], "relaxed_in": "r²SCAN", "starting_structure": "a measured one from the Crystallography Open Database"}, "values": {"electron_frohlich_coupling": 9.12, "electron_polaron_binding_meV": null, "electron_polaron_mass_m_e": null, "hole_frohlich_coupling": null, "hole_polaron_binding_meV": null, "hole_polaron_mass_m_e": null, "mean_longitudinal_polar_phonon_meV": 46}, "ground_state": {"method": "r²SCAN", "program": "dft", "energy_above_hull_meV_per_atom": 0, "magnetic_order": "none"}, "notes_on_the_results": {"notes": ["ε∞ is 2.73 and ε₀ is 8.69, and 1/ε∞ − 1/ε₀, as a mean over directions, is 0.251. The longitudinal polar modes that screen most lie between 21 and 181 meV. One mean stands for them only roughly.", "Electrons, at a point near k = (0, 0.41, 0): the conductivity mass is 3.6, and α uses ⟨√m⟩² = 3.9. Summed over the polar modes, α is 9.12, and with a mean phonon of 46 meV the length √(ħ/2mω) is 4.6 Å. The polaron is bound by 534 meV, and its mass is 340. With the band's anisotropy, the coupling adds to the polaron's mass, to first order, as α = 11.42 would in a round band. By direction and band, the masses run from about 1.6 to 12 or more, so one mass stands for them only roughly. The polaron's binding and mass count as no value, since so strongly coupled a carrier may well trap itself and hop, which a large polaron's model doesn't describe.", "Holes, at a point near k = (0.42, 0, 0): by our interpolation, one of their bands is flat, or curves the other way, in some direction, so no mass is given, and the model isn't applied.", "Each band within 0.12 eV of an edge is calculated out to 0.4 Å⁻¹ from it, and interpolated smoothly between the calculated directions. The conductivity mass is from the carriers' mean squared speed in those bands, by Boltzmann's weights. Their kT is set to two fifths of the phonons' energy, so that a parabolic band's current would be carried at that energy.", "For the coupling and the range of masses, a band is taken as a parabola in each direction, which understates α and the polaron's mass where it flattens further out. Where it doesn't reach the phonons' energy, the parabola is fitted where it comes nearest to that, and is rough. In the coupling, a split-off band counts by its Boltzmann factor at 300 K, or is left out if it's over 0.04 eV away and flat in some direction. A polaron's mass is the conductivity mass times the factor that Feynman's whole solution gives for the ellipsoid that best fits its band."]}, "run_times": {"this_property": ["r²SCAN DFPT Γ-point phonons, permittivity and Born charges with their ground state (56 atoms, 12 k-points, further k-points of its own for the field's response): 4.3 min on 16 vCPUs (AMD EPYC).", "r²SCAN single point with band energies, 5 runs (56 atoms, 12 k-points): from 13 s (bands at 8 k-points) to 65 s (bands at 98 k-points) on 16 vCPUs (AMD EPYC), summing to 2.9 min.", "r²SCAN single point with band energies (56 atoms, 12 k-points, bands at 1 k-point): 19 s on 4 vCPUs (AMD EPYC).", "Together these used 1.9 vCPU-hours."]}}